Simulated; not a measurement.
{"formula": "PbSe", "space_group": "P6_3mc", "property": "Seebeck coefficient against doping and temperature", "of": {"carriers": "electrons"}, "method": {"name": "Boltzmann equation at a constant relaxation time, on r²SCAN's bands with spin–orbit coupling and without rVV10", "program": "The DFT code and BoltzTraP2 26.3.1", "known_error": "In our tests on six undoped semimetals at 300 K, it had the wrong sign in four, and missed the measured coefficients by 9 to 177 μV/K. In later tests with the DFT code on ScAs and WSi₂, whose bands overlap by over 1 eV, it had the right signs, and missed their small coefficients by up to 7 μV/K. In our tests on 18 doped crystals with gaps under 1 eV in r²SCAN, it missed 76 measured coefficients by 24 μV/K in the median, and nine in ten by under 100."}, "notes": ["BoltzTraP2 interpolated the bands from 254 k-points that symmetry leaves distinct, and misses further points near the edges by about 3 meV.", "Each mass is that of one parabolic band with as many electrons and the same conductivity or Seebeck coefficient. Those are of the electrons alone, and count the undoped crystal's own among them.", "The values without an axis are for grains of all orientations side by side.", "While one sign of carrier conducts, the coefficient depends on how the relaxation time changes with energy, and not on its length. The second set of values has scattering in proportion to the density of states, which in doped crystals missed measurements by more, nearly always falling short, and sometimes had the wrong sign.", "The highest power factor is sought among the dopings of 10¹⁷ to 10²¹ per cm³ that give the coefficient the carriers' own sign, and leave the Fermi level within 0.5 eV of the gap.", "Doping only moves the Fermi level in the static crystal's bands, which is crude at 10²¹ per cm³. Phonon drag and polarons are left out, and whether the crystal can be so doped or so heated isn't calculated.", "The remaining notes are on the crystal's structure and ground state.", "Without spin–orbit coupling, the gap in r²SCAN+rVV10 of a compound of Pb, Bi or Po can be far wider than the real one, as it is in PbTe and Bi₂Te₃.", "With spin–orbit coupling a gap in r²SCAN+rVV10 is usually too narrow, so it needn't be nearer the real one than the gap without."], "caution": "Some of these results are doubtful; see the notes after them.", "structure": {"cell": {"a": 4.233, "c": 7.626}, "sites": [["Pb", "2a", 0, 0, 0], ["Se", "2b", "1/3", "2/3", 0.2242]], "relaxed_in": "r²SCAN+rVV10", "starting_structure": "a calculated one from the Alexandria database"}, "values": {"net_doping_per_cm3": [1e+18, 1e+19, 1e+20, 1e+21], "seebeck_coefficient_microvolt_per_K": {"300 K": [-40, -218, -100, -27], "600 K": [-40, -113, -162, -54], "900 K": [-42, -70, -174, -82]}, "seebeck_coefficient_with_scattering_by_density_of_states_microvolt_per_K": {"300 K": [133, -12, -59, -4], "600 K": [52, 45, -71, -11], "900 K": [23, 19, -42, -21]}, "seebeck_coefficient_by_axis_microvolt_per_K": {"a": {"300 K": [-26, -215, -101, -27], "600 K": [-43, -114, -163, -55], "900 K": [-54, -80, -177, -82]}, "c": {"300 K": [-60, -221, -99, -26], "600 K": [-35, -112, -160, -53], "900 K": [-28, -57, -169, -81]}}, "conductivity_over_relaxation_time_1e18_per_ohm_m_s": {"300 K": [0.69, 1.5, 13, 90], "600 K": [3.0, 3.3, 12, 88], "900 K": [6.9, 7.0, 13, 85]}, "conductivity_over_relaxation_time_by_axis_1e18_per_ohm_m_s": {"a": {"300 K": [0.61, 1.3, 11, 78], "600 K": [2.5, 2.8, 10, 77], "900 K": [5.7, 5.8, 11, 74]}, "c": {"300 K": [0.86, 2.0, 17, 110], "600 K": [3.9, 4.3, 16, 110], "900 K": [9.2, 9.4, 17, 110]}}, "undoped_seebeck_coefficient_microvolt_per_K": {"300 K": 19, "600 K": -30, "900 K": -39}, "undoped_seebeck_coefficient_with_scattering_by_density_of_states_microvolt_per_K": {"300 K": 129, "600 K": 52, "900 K": 23}, "undoped_seebeck_coefficient_by_axis_microvolt_per_K": {"a": {"300 K": 30, "600 K": -34, "900 K": -51}, "c": {"300 K": 1, "600 K": -26, "900 K": -25}}, "undoped_conductivity_over_relaxation_time_1e18_per_ohm_m_s": {"300 K": 0.72, "600 K": 3.0, "900 K": 6.8}, "undoped_conductivity_over_relaxation_time_by_axis_1e18_per_ohm_m_s": {"a": {"300 K": 0.64, "600 K": 2.5, "900 K": 5.7}, "c": {"300 K": 0.88, "600 K": 3.9, "900 K": 9.2}}, "undoped_carriers_of_each_sign_per_cm3": {"300 K": 1.6e+18, "600 K": 1.1e+19, "900 K": 3e+19}, "fermi_level_above_the_conduction_band_bottom_eV": {"300 K": [-0.04, 0.0, 0.1, 0.39], "600 K": [-0.06, -0.04, 0.08, 0.38], "900 K": [-0.07, -0.06, 0.04, 0.36]}, "conductivity_mass_in_electron_masses": {"300 K": [0.2, 0.2, 0.22, 0.31], "600 K": [0.22, 0.22, 0.23, 0.32], "900 K": [0.24, 0.24, 0.25, 0.33]}, "seebeck_mass_in_electron_masses": {"300 K": [0.7, 0.71, 0.78, 0.89], "600 K": [0.76, 0.77, 0.79, 0.92], "900 K": [0.8, 0.8, 0.82, 0.95]}, "highest_power_factor_over_relaxation_time_1e10_W_per_m_K2_s": {"300 K": 13, "600 K": 35, "900 K": 61}, "doping_at_that_power_factor_per_cm3": {"300 K": 7e+19, "600 K": 2e+20, "900 K": 4e+20}, "seebeck_coefficient_at_that_power_factor_microvolt_per_K": {"300 K": -119, "600 K": -127, "900 K": -121}, "gap_of_these_bands_eV": 0.06}, "ground_state": {"method": "r²SCAN+rVV10", "program": "dft", "energy_above_hull_meV_per_atom": 56, "magnetic_order": "none"}, "notes_on_the_results": {"notes": ["The undoped crystal's own electrons and holes change the coefficient by 10 μV/K or more up to 10¹⁹ per cm³ at 300 K, up to 10¹⁹ at 600 K and up to 10²⁰ at 900 K, and the second set's often at heavier doping and lower temperature too. Those values hang on the gap, and on giving electrons and holes the same relaxation time. r²SCAN usually makes a gap too narrow. HSE06 gives these bands a gap of 0.11 eV.", "The bands have a gap of 0.06 eV, against a gap of 0.37 eV without spin–orbit coupling. A narrow gap or an overlap can change much with the method, and these results with it.", "Within 0.3 eV of their bottom, the conduction bands have minima at M (3 valleys), at H (2 valleys, 0.02 eV higher) and at a point near k = (0.05, 0, 0) (one valley, in one spin–orbit branch, 0.09 eV higher). Here k is in the reciprocal axes of the conventional cell. Valleys with a barrier of under 15 meV between them count as one. Where the coupling parts the spins, a valley that is named for a point may lie beside it.", "The undoped values hang on the gap, and the coefficient above all on the assumption that electrons and holes have the same relaxation time. At 600 and 900 K the two sets disagree even in its sign, so the bands alone don't settle it.", "The remaining notes are on the crystal's structure and ground state.", "The crystal lies 56 meV per atom above another structure of this formula, a measured one (COD 9011360) in space group Fm-3m."]}, "run_times": {"this_property": ["r²SCAN single point, 2 runs (4 atoms): 5 s (108 k-points) and 12 s (405 k-points) on 4 vCPUs (Intel Xeon).", "r²SCAN single point with band energies, 4 runs (4 atoms, 256 k-points): from 11 s (bands at 10 k-points) to 26 s (bands at 110 k-points) on 4 vCPUs (Intel Xeon), summing to 64 s.", "r²SCAN+SOC single point with band energies, 2 runs (4 atoms, 196 k-points): 35 s (bands at 36 k-points) and 37 s (bands at 35 k-points) on 4 vCPUs (Intel Xeon).", "r²SCAN+SOC single point with band energies, 2 runs (4 atoms, 196 k-points): 6 s (bands at 103 k-points) and 7 s (bands at 116 k-points) on 16 vCPUs (AMD EPYC).", "BoltzTraP2, band interpolation and Boltzmann transport (4 atoms, 8 bands, 254 irreducible k-points): 13 s on 4 vCPUs (AMD EPYC).", "BoltzTraP2, band interpolation and search for valleys (4 atoms, 8 bands, 254 irreducible k-points): 10 s on 4 vCPUs (AMD EPYC).", "Together these used 15 vCPU-minutes."]}}